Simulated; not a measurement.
{"material": "amorphous Sr₀.₈In₀.₂O₁.₁ on 4H-SiC", "family": "amorphous insulators on GaN and silicon carbide", "design": {"channel": "4H-SiC", "host": "Sr", "guest": "In", "share": 0.2, "nitrogen": 0}, "what": "one periodic stack of amorphous Sr₀.₈In₀.₂O₁.₁ and 4H-SiC(0001), with two interfaces", "formula": "In10Sr40C120H24O67Si120", "method": "Quenched from the melt with the learned potential PET-MAD, and partly relaxed in r²SCAN with the channel's inner planes held. The barriers use this stack's line-up, HSE06 edges for the channel, and dielectric-dependent PBE0 edges for the vibrating glass. The channel is two mirrored halves, whose backs are capped with hydrogen and face each other across a gap.", "check_against_measurements": {"summary": "Barriers for holes were compared with 18 photoemission values from three groups, mostly of simple oxides on GaN. A change of insulator within one group's values was 0.63 eV off, against 1.03 eV for predicting no change, but among the metal oxides alone it was hardly better than predicting no change. Barriers for electrons failed the same check (1.6 eV off, no better than no change), and oxynitrides, the interface's own dipole and the other properties are unchecked.", "properties": {"barrier for holes": {"bar": "missed, with an error in a change of 0.63 eV, where 0.5 was allowed and predicting no change gives 1.03", "least_change_taken_as_resolved": "0.65 eV"}}, "failed": {"barrier for electrons": "an error in a change of 1.63 eV, against a bar of 0.50 and 1.60 for predicting no change"}}, "known_limit": "Against 12 measured cases on GaN and SiC, ten of this method's conduction edges were within about 0.8 eV, as often high as low. MgO's was about 3 eV too low, and that of an oxide of Al and Ti 1.5 eV too high. So a change in the barrier for electrons between insulators was no better than predicting none.", "caveats": ["By our own rule, a cell is partly crystallised if its cations' strongest Bragg peak is over half a perfect crystal's. Glassy ones have 0.15 to 0.4 of it, and some lie between.", "The hybrid's gaps of these glasses can miss those of real films by about 2 eV either way. Silica's is 9.9 eV against a measured 8.9 (Afanas'ev and Stesmans, 2000), and MgO's barriers on GaN are 2.3 eV for holes and 0.1 for electrons, against a measured 1.2 and 2.8 (Supardan and colleagues, 2019)."], "quench_ps": 13.8, "partly_crystallised": false, "strongest_bragg_peak_of_the_cations": 0.278, "barriers_ev": {"electrons": -1.155, "holes": 2.182}, "r2scan_gap_at_one_k_point_ev": 0.281, "largest_force_left_ev_angstrom": 0.047, "structure_from_learned_potential": {"lattice_angstrom": [[9.228, 5.328, 0.0], [-9.228, 5.328, 0.0], [0.0, 0.0, 51.726]], "sites_fractional": [["Si", 0.0029, 0.5006, 0.5299], ["Si", 0.169, 0.84, 0.5311], ["Si", 0.9971, 0.9983, 0.5323], ["Si", 0.1655, 0.3312, 0.5322], ["Si", 0.3323, 0.6761, 0.5312], ["Si", 0.3364, 0.1728, 0.5314], ["Si", 0.5029, 0.5027, 0.5317], ["Si", 0.6683, 0.8309, 0.5318], ["Si", 0.5027, 0.0001, 0.5205], ["Si", 0.6629, 0.3333, 0.5305], ["Si", 0.8422, 0.6666, 0.5313], ["Si", 0.834, 0.1661, 0.5304], ["C", 0.1657, 0.6707, 0.5179], ["C", 0.3368, 0.0042, 0.5174], ["C", 0.1665, 0.1657, 0.5188], ["C", 0.3331, 0.5039, 0.5196], ["C", 0.5032, 0.8328, 0.5171], ["C", 0.5006, 0.3358, 0.5179], ["C", 0.6714, 0.6673, 0.5187], ["C", 0.832, 0.9996, 0.5185], ["C", 0.6693, 0.1697, 0.5172], ["C", 0.8329, 0.4962, 0.518], ["C", 0.0026, 0.8365, 0.5181], ["C", 0.0003, 0.332, 0.5181], ["Si", 0.1657, 0.6669, 0.4816], ["Si", 0.3323, 0.0007, 0.4805], ["Si", 0.1664, 0.1667, 0.4822], ["Si", 0.3328, 0.5002, 0.4824], ["Si", 0.5006, 0.8316, 0.4804], ["Si", 0.4999, 0.3346, 0.4816], ["Si", 0.668, 0.6668, 0.4821], ["Si", 0.8338, 0.9997, 0.4819], ["Si", 0.6684, 0.1686, 0.4803], ["Si", 0.8329, 0.4997, 0.4816], ["Si", 1.0, 0.8337, 0.4819], ["Si", 0.0007, 0.3329, 0.4817], ["C", 0.1667, 0.5, 0.4691], ["C", 0.3333, 0.8333, 0.4691], ["C", 0.1667, 1.0, 0.4691], ["C", 0.3333, 0.3333, 0.4691], ["C", 0.5, 0.6667, 0.4691], ["C", 0.5, 0.1667, 0.4691], ["C", 0.6667, 0.5, 0.4691], ["C", 0.8333, 0.8333, 0.4691], ["C", 0.6667, 1.0, 0.4691], ["C", 0.8333, 0.3333, 0.4691], ["C", 0.0, 0.6667, 0.4691], ["C", 0.0, 0.1667, 0.4691], ["Si", 0.1667, 0.5, 0.4324], ["Si", 0.3333, 0.8333, 0.4324], ["Si", 0.1667, 1.0, 0.4324], ["Si", 0.3333, 0.3333, 0.4324], ["Si", 0.5, 0.6667, 0.4324], ["Si", 0.5, 0.1667, 0.4324], ["Si", 0.6667, 0.5, 0.4324], ["Si", 0.8333, 0.8333, 0.4324], ["Si", 0.6667, 1.0, 0.4324], ["Si", 0.8333, 0.3333, 0.4324], ["Si", 0.0, 0.6667, 0.4324], ["Si", 0.0, 0.1667, 0.4324], ["C", 0.1667, 0.6667, 0.4203], ["C", 0.3333, 0.0, 0.4203], ["C", 0.1667, 0.1667, 0.4203], ["C", 0.3333, 0.5, 0.4203], ["C", 0.5, 0.8333, 0.4203], ["C", 0.5, 0.3333, 0.4203], ["C", 0.6667, 0.6667, 0.4203], ["C", 0.8333, 0.0, 0.4203], ["C", 0.6667, 0.1667, 0.4203], ["C", 0.8333, 0.5, 0.4203], ["C", 0.0, 0.8333, 0.4203], ["C", 0.0, 0.3333, 0.4203], ["Si", 0.1667, 0.6667, 0.3838], ["Si", 0.3333, 0.0, 0.3838], ["Si", 0.1667, 0.1667, 0.3838], ["Si", 0.3333, 0.5, 0.3838], ["Si", 0.5, 0.8333, 0.3838], ["Si", 0.5, 0.3333, 0.3838], ["Si", 0.6667, 0.6667, 0.3838], ["Si", 0.8333, 0.0, 0.3838], ["Si", 0.6667, 0.1667, 0.3838], ["Si", 0.8333, 0.5, 0.3838], ["Si", 0.0, 0.8333, 0.3838], ["Si", 0.0, 0.3333, 0.3838], ["C", 1.0, 0.5, 0.3717], ["C", 0.1667, 0.8333, 0.3717], ["C", 0.0, 0.0, 0.3717], ["C", 0.1667, 0.3333, 0.3717], ["C", 0.3333, 0.6667, 0.3717], ["C", 0.3333, 0.1667, 0.3717], ["C", 0.5, 0.5, 0.3717], ["C", 0.6667, 0.8333, 0.3717], ["C", 0.5, 1.0, 0.3717], ["C", 0.6667, 0.3333, 0.3717], ["C", 0.8333, 0.6667, 0.3717], ["C", 0.8333, 0.1667, 0.3717], ["Si", 1.0, 0.5, 0.3351], ["Si", 0.1667, 0.8333, 0.3351], ["Si", 0.0, 0.0, 0.3351], ["Si", 0.1667, 0.3333, 0.3351], ["Si", 0.3333, 0.6667, 0.3351], ["Si", 0.3333, 0.1667, 0.3351], ["Si", 0.5, 0.5, 0.3351], ["Si", 0.6667, 0.8333, 0.3351], ["Si", 0.5, 1.0, 0.3351], ["Si", 0.6667, 0.3333, 0.3351], ["Si", 0.8333, 0.6667, 0.3351], ["Si", 0.8333, 0.1667, 0.3351], ["C", 0.1667, 0.6667, 0.3229], ["C", 0.3333, 0.0, 0.3229], ["C", 0.1667, 0.1667, 0.3229], ["C", 0.3333, 0.5, 0.3229], ["C", 0.5, 0.8333, 0.3229], ["C", 0.5, 0.3333, 0.3229], ["C", 0.6667, 0.6667, 0.3229], ["C", 0.8333, 0.0, 0.3229], ["C", 0.6667, 0.1667, 0.3229], ["C", 0.8333, 0.5, 0.3229], ["C", 0.0, 0.8333, 0.3229], ["C", 0.0, 0.3333, 0.3229], ["H", 0.1667, 0.6667, 0.3022], ["H", 0.3333, 0.0, 0.3022], ["H", 0.1667, 0.1667, 0.3022], ["H", 0.3333, 0.5, 0.3022], ["H", 0.5, 0.8333, 0.3022], ["H", 0.5, 0.3333, 0.3022], ["H", 0.6667, 0.6667, 0.3022], ["H", 0.8333, 0.0, 0.3022], ["H", 0.6667, 0.1667, 0.3022], ["H", 0.8333, 0.5, 0.3022], ["H", 0.0, 0.8333, 0.3022], ["H", 0.0, 0.3333, 0.3022], ["Si", 0.0011, 0.4983, 0.9973], ["Si", 0.1693, 0.838, 0.9977], ["Si", 0.0001, 0.9982, 0.9994], ["Si", 0.1626, 0.3321, 0.0091], ["Si", 0.331, 0.6693, 0.0083], ["Si", 0.3374, 0.1724, 0.9979], ["Si", 0.4943, 0.5037, 0.9988], ["Si", 0.6688, 0.833, 0.9996], ["Si", 0.4998, 0.9993, 0.9978], ["Si", 0.6677, 0.3323, 0.9979], ["Si", 0.8321, 0.6659, 0.9972], ["Si", 0.836, 0.162, 0.9984], ["C", 0.1635, 0.6674, 0.0119], ["C", 0.3349, 0.0037, 0.0111], ["C", 0.1683, 0.1676, 0.0124], ["C", 0.3303, 0.5008, 0.0139], ["C", 0.5006, 0.8334, 0.0125], ["C", 0.5012, 0.338, 0.011], ["C", 0.665, 0.6649, 0.0115], ["C", 0.8343, 0.9983, 0.0125], ["C", 0.6679, 0.1646, 0.0109], ["C", 0.8357, 0.5002, 0.0105], ["C", 0.0002, 0.8319, 0.0113], ["C", 0.997, 0.3335, 0.0127], ["Si", 0.1646, 0.6672, 0.0491], ["Si", 0.3341, 0.0016, 0.0477], ["Si", 0.1669, 0.1654, 0.0493], ["Si", 0.3341, 0.5002, 0.0506], ["Si", 0.5012, 0.8348, 0.0493], ["Si", 0.5013, 0.3343, 0.0477], ["Si", 0.6676, 0.6661, 0.0479], ["Si", 0.8332, 0.9992, 0.0484], ["Si", 0.6664, 0.1662, 0.0476], ["Si", 0.8334, 0.5002, 0.0474], ["Si", 0.9994, 0.8326, 0.0478], ["Si", 0.9976, 0.3331, 0.0494], ["C", 0.1667, 0.5, 0.0607], ["C", 0.3333, 0.8333, 0.0607], ["C", 0.1667, 1.0, 0.0607], ["C", 0.3333, 0.3333, 0.0607], ["C", 0.5, 0.6667, 0.0607], ["C", 0.5, 0.1667, 0.0607], ["C", 0.6667, 0.5, 0.0607], ["C", 0.8333, 0.8333, 0.0607], ["C", 0.6667, 1.0, 0.0607], ["C", 0.8333, 0.3333, 0.0607], ["C", 0.0, 0.6667, 0.0607], ["C", 0.0, 0.1667, 0.0607], ["Si", 0.1667, 0.5, 0.0974], ["Si", 0.3333, 0.8333, 0.0974], ["Si", 0.1667, 1.0, 0.0974], ["Si", 0.3333, 0.3333, 0.0974], ["Si", 0.5, 0.6667, 0.0974], ["Si", 0.5, 0.1667, 0.0974], ["Si", 0.6667, 0.5, 0.0974], ["Si", 0.8333, 0.8333, 0.0974], ["Si", 0.6667, 1.0, 0.0974], ["Si", 0.8333, 0.3333, 0.0974], ["Si", 0.0, 0.6667, 0.0974], ["Si", 0.0, 0.1667, 0.0974], ["C", 0.1667, 0.6667, 0.1095], ["C", 0.3333, 0.0, 0.1095], ["C", 0.1667, 0.1667, 0.1095], ["C", 0.3333, 0.5, 0.1095], ["C", 0.5, 0.8333, 0.1095], ["C", 0.5, 0.3333, 0.1095], ["C", 0.6667, 0.6667, 0.1095], ["C", 0.8333, 0.0, 0.1095], ["C", 0.6667, 0.1667, 0.1095], ["C", 0.8333, 0.5, 0.1095], ["C", 0.0, 0.8333, 0.1095], ["C", 0.0, 0.3333, 0.1095], ["Si", 0.1667, 0.6667, 0.146], ["Si", 0.3333, 0.0, 0.146], ["Si", 0.1667, 0.1667, 0.146], ["Si", 0.3333, 0.5, 0.146], ["Si", 0.5, 0.8333, 0.146], ["Si", 0.5, 0.3333, 0.146], ["Si", 0.6667, 0.6667, 0.146], ["Si", 0.8333, 0.0, 0.146], ["Si", 0.6667, 0.1667, 0.146], ["Si", 0.8333, 0.5, 0.146], ["Si", 0.0, 0.8333, 0.146], ["Si", 0.0, 0.3333, 0.146], ["C", 1.0, 0.5, 0.1581], ["C", 0.1667, 0.8333, 0.1581], ["C", 0.0, 0.0, 0.1581], ["C", 0.1667, 0.3333, 0.1581], ["C", 0.3333, 0.6667, 0.1581], ["C", 0.3333, 0.1667, 0.1581], ["C", 0.5, 0.5, 0.1581], ["C", 0.6667, 0.8333, 0.1581], ["C", 0.5, 1.0, 0.1581], ["C", 0.6667, 0.3333, 0.1581], ["C", 0.8333, 0.6667, 0.1581], ["C", 0.8333, 0.1667, 0.1581], ["Si", 1.0, 0.5, 0.1947], ["Si", 0.1667, 0.8333, 0.1947], ["Si", 0.0, 0.0, 0.1947], ["Si", 0.1667, 0.3333, 0.1947], ["Si", 0.3333, 0.6667, 0.1947], ["Si", 0.3333, 0.1667, 0.1947], ["Si", 0.5, 0.5, 0.1947], ["Si", 0.6667, 0.8333, 0.1947], ["Si", 0.5, 1.0, 0.1947], ["Si", 0.6667, 0.3333, 0.1947], ["Si", 0.8333, 0.6667, 0.1947], ["Si", 0.8333, 0.1667, 0.1947], ["C", 0.1667, 0.6667, 0.2069], ["C", 0.3333, 0.0, 0.2069], ["C", 0.1667, 0.1667, 0.2069], ["C", 0.3333, 0.5, 0.2069], ["C", 0.5, 0.8333, 0.2069], ["C", 0.5, 0.3333, 0.2069], ["C", 0.6667, 0.6667, 0.2069], ["C", 0.8333, 0.0, 0.2069], ["C", 0.6667, 0.1667, 0.2069], ["C", 0.8333, 0.5, 0.2069], ["C", 0.0, 0.8333, 0.2069], ["C", 0.0, 0.3333, 0.2069], ["H", 0.1667, 0.6667, 0.2276], ["H", 0.3333, 0.0, 0.2276], ["H", 0.1667, 0.1667, 0.2276], ["H", 0.3333, 0.5, 0.2276], ["H", 0.5, 0.8333, 0.2276], ["H", 0.5, 0.3333, 0.2276], ["H", 0.6667, 0.6667, 0.2276], ["H", 0.8333, 0.0, 0.2276], ["H", 0.6667, 0.1667, 0.2276], ["H", 0.8333, 0.5, 0.2276], ["H", 0.0, 0.8333, 0.2276], ["H", 0.0, 0.3333, 0.2276], ["Sr", 0.7755, 0.6861, 0.8816], ["Sr", 0.9213, 0.1906, 0.8558], ["Sr", 0.2529, 0.1843, 0.8313], ["O", 0.3219, 0.0638, 0.6216], ["Sr", 0.5614, 0.9055, 0.8883], ["O", 0.5792, 0.1146, 0.9085], ["Sr", 0.5772, 0.2681, 0.8756], ["Sr", 0.2096, 0.9638, 0.7459], ["O", 0.6565, 0.8237, 0.5629], ["O", 0.9801, 0.9938, 0.5634], ["O", 0.7016, 0.9213, 0.8483], ["O", 0.6055, 0.032, 0.6175], ["In", 0.1663, 0.4047, 0.8092], ["O", 0.1776, 0.8293, 0.9671], ["Sr", 0.1939, 0.8606, 0.8724], ["O", 0.1832, 0.794, 0.7772], ["O", 0.9529, 0.8218, 0.7356], ["Sr", 0.0163, 0.667, 0.9349], ["Sr", 0.8474, 0.1431, 0.7731], ["O", 0.3385, 0.7119, 0.5615], ["O", 0.9544, 0.1394, 0.9112], ["O", 0.893, 0.4159, 0.6724], ["Sr", 0.271, 0.6378, 0.7055], ["Sr", 0.6052, 0.4717, 0.9398], ["O", 0.4262, 0.2763, 0.6687], ["O", 0.7568, 0.3283, 0.7402], ["Sr", 0.4349, 0.0253, 0.5812], ["In", 0.5535, 0.1274, 0.7342], ["O", 0.8678, 0.6604, 0.5618], ["O", 0.0111, 0.4716, 0.8011], ["O", 0.0251, 0.7076, 0.8399], ["Sr", 0.3781, 0.4855, 0.8817], ["Sr", 0.703, 0.6423, 0.5914], ["O", 0.383, 0.9056, 0.7257], ["O", 0.3854, 0.0582, 0.8475], ["O", 0.7405, 0.6074, 0.6738], ["Sr", 0.8901, 0.8648, 0.6539], ["Sr", 0.1661, 0.1396, 0.5919], ["O", 0.0415, 0.8806, 0.9087], ["O", 0.4304, 0.7798, 0.6694], ["O", 0.0103, 0.4975, 0.5616], ["In", 0.099, 0.0874, 0.8941], ["O", 0.3132, 0.7846, 0.9079], ["O", 0.4203, 0.2265, 0.7386], ["O", 0.5786, 0.5014, 0.8548], ["O", 0.3284, 0.6564, 0.8114], ["O", 0.6469, 0.4509, 0.6229], ["Sr", 0.5448, 0.3144, 0.778], ["In", 0.4799, 0.82, 0.63], ["O", 0.2, 0.3726, 0.8486], ["Sr", 0.7867, 0.2583, 0.9343], ["O", 0.5619, 0.0833, 0.7755], ["O", 0.6101, 0.1301, 0.6935], ["Sr", 0.6591, 0.3839, 0.6969], ["Sr", 0.7974, 0.995, 0.5929], ["Sr", 0.7818, 0.1646, 0.6515], ["O", 0.7829, 0.5035, 0.9076], ["Sr", 0.3578, 0.0151, 0.672], ["Sr", 0.1204, 0.4456, 0.6411], ["Sr", 0.3567, 0.0232, 0.936], ["O", 0.1594, 0.322, 0.5635], ["Sr", 0.7128, 0.7131, 0.7544], ["In", 0.9778, 0.9941, 0.713], ["O", 0.0495, 0.0192, 0.8565], ["Sr", 0.0875, 0.6947, 0.5922], ["O", 0.5959, 0.7067, 0.91], ["In", 0.8392, 0.53, 0.6448], ["In", 0.1561, 0.6962, 0.812], ["O", 0.0238, 0.1569, 0.7396], ["Sr", 0.5308, 0.6053, 0.8155], ["Sr", 0.9679, 0.5593, 0.758], ["O", 0.6597, 0.8334, 0.969], ["O", 0.9439, 0.7227, 0.6254], ["Sr", 0.44, 0.7368, 0.9455], ["O", 0.694, 0.8712, 0.7847], ["O", 0.816, 0.1657, 0.5621], ["O", 0.7137, 0.5595, 0.7902], ["O", 0.0033, 0.1707, 0.8093], ["O", 0.6651, 0.3277, 0.9669], ["O", 0.199, 0.3921, 0.6842], ["Sr", 0.5682, 0.0254, 0.8232], ["O", 0.3463, 0.171, 0.5623], ["O", 0.3297, 0.185, 0.9671], ["Sr", 0.3317, 0.5273, 0.5857], ["O", 0.2759, 0.6656, 0.6188], ["O", 0.4533, 0.5137, 0.969], ["O", 0.0192, 0.494, 0.9666], ["O", 0.8256, 0.6667, 0.9658], ["O", 0.8978, 0.3888, 0.6185], ["O", 0.6498, 0.773, 0.6283], ["Sr", 0.5955, 0.8916, 0.7026], ["Sr", 0.8741, 0.9119, 0.8197], ["O", 0.7354, 0.249, 0.844], ["O", 0.8692, 0.171, 0.9682], ["Sr", 0.8378, 0.8902, 0.9379], ["O", 0.8385, 0.0219, 0.6893], ["O", 0.4936, 0.9765, 0.9673], ["O", 0.193, 0.872, 0.5616], ["O", 0.5073, 0.5018, 0.5627], ["O", 0.0173, 0.0125, 0.9689], ["O", 0.4808, 0.6632, 0.7323], ["Sr", 0.1465, 0.2418, 0.9484], ["In", 0.4546, 0.2767, 0.6272], ["O", 0.005, 0.1384, 0.6374], ["Sr", 0.9456, 0.2976, 0.7092], ["Sr", 0.2748, 0.3728, 0.7414], ["Sr", 0.5109, 0.559, 0.6579], ["O", 0.2997, 0.2611, 0.907], ["O", 0.6505, 0.31, 0.5622], ["Sr", 0.4262, 0.8003, 0.7671], ["Sr", 0.8162, 0.4834, 0.8266], ["In", 0.1946, 0.2189, 0.6628], ["O", 0.1177, 0.487, 0.7379], ["In", 0.8312, 0.3461, 0.5815], ["O", 0.1322, 0.0228, 0.6846], ["O", 0.3401, 0.3771, 0.793], ["O", 0.3118, 0.3673, 0.6276]]}, "structure_after_r2scan": {"lattice_angstrom": [[9.228, 5.328, 0.0], [-9.228, 5.328, 0.0], [0.0, 0.0, 51.726]], "sites_fractional": [["Si", 0.0029, 0.5003, 0.5296], ["Si", 0.1678, 0.8387, 0.5305], ["Si", 0.9954, 0.9969, 0.5317], ["Si", 0.1645, 0.3302, 0.5316], ["Si", 0.3317, 0.6756, 0.5308], ["Si", 0.3358, 0.1716, 0.5307], ["Si", 0.5014, 0.5016, 0.5313], ["Si", 0.6672, 0.83, 0.5313], ["Si", 0.5019, 0.9994, 0.5204], ["Si", 0.6617, 0.3328, 0.53], ["Si", 0.8407, 0.6652, 0.5311], ["Si", 0.8328, 0.1652, 0.5298], ["C", 0.1652, 0.67, 0.5177], ["C", 0.3358, 0.0032, 0.5173], ["C", 0.1655, 0.1645, 0.5187], ["C", 0.3323, 0.5032, 0.5195], ["C", 0.5025, 0.8325, 0.517], ["C", 0.4994, 0.3354, 0.5176], ["C", 0.6704, 0.6663, 0.5187], ["C", 0.831, 0.9989, 0.5183], ["C", 0.668, 0.1688, 0.5171], ["C", 0.8329, 0.4959, 0.518], ["C", 0.001, 0.8352, 0.518], ["C", 0.9997, 0.3317, 0.518], ["Si", 0.1655, 0.6666, 0.4815], ["Si", 0.3325, 0.0005, 0.4803], ["Si", 0.1663, 0.1665, 0.482], ["Si", 0.3325, 0.5002, 0.4824], ["Si", 0.5006, 0.8318, 0.4803], ["Si", 0.4999, 0.3346, 0.4815], ["Si", 0.668, 0.6667, 0.4821], ["Si", 0.8336, 0.9995, 0.4817], ["Si", 0.6679, 0.1681, 0.4801], ["Si", 0.8329, 0.4996, 0.4816], ["Si", 0.9997, 0.8333, 0.4818], ["Si", 0.0005, 0.3327, 0.4816], ["C", 0.1667, 0.5, 0.4691], ["C", 0.3333, 0.8333, 0.4691], ["C", 0.1667, 1.0, 0.4691], ["C", 0.3333, 0.3333, 0.4691], ["C", 0.5, 0.6667, 0.4691], ["C", 0.5, 0.1667, 0.4691], ["C", 0.6667, 0.5, 0.4691], ["C", 0.8333, 0.8333, 0.4691], ["C", 0.6667, 1.0, 0.4691], ["C", 0.8333, 0.3333, 0.4691], ["C", 0.0, 0.6667, 0.4691], ["C", 0.0, 0.1667, 0.4691], ["Si", 0.1667, 0.5, 0.4324], ["Si", 0.3333, 0.8333, 0.4324], ["Si", 0.1667, 1.0, 0.4324], ["Si", 0.3333, 0.3333, 0.4324], ["Si", 0.5, 0.6667, 0.4324], ["Si", 0.5, 0.1667, 0.4324], ["Si", 0.6667, 0.5, 0.4324], ["Si", 0.8333, 0.8333, 0.4324], ["Si", 0.6667, 1.0, 0.4324], ["Si", 0.8333, 0.3333, 0.4324], ["Si", 0.0, 0.6667, 0.4324], ["Si", 0.0, 0.1667, 0.4324], ["C", 0.1667, 0.6667, 0.4203], ["C", 0.3333, 0.0, 0.4203], ["C", 0.1667, 0.1667, 0.4203], ["C", 0.3333, 0.5, 0.4203], ["C", 0.5, 0.8333, 0.4203], ["C", 0.5, 0.3333, 0.4203], ["C", 0.6667, 0.6667, 0.4203], ["C", 0.8333, 0.0, 0.4203], ["C", 0.6667, 0.1667, 0.4203], ["C", 0.8333, 0.5, 0.4203], ["C", 0.0, 0.8333, 0.4203], ["C", 0.0, 0.3333, 0.4203], ["Si", 0.1667, 0.6667, 0.3838], ["Si", 0.3333, 0.0, 0.3838], ["Si", 0.1667, 0.1667, 0.3838], ["Si", 0.3333, 0.5, 0.3838], ["Si", 0.5, 0.8333, 0.3838], ["Si", 0.5, 0.3333, 0.3838], ["Si", 0.6667, 0.6667, 0.3838], ["Si", 0.8333, 0.0, 0.3838], ["Si", 0.6667, 0.1667, 0.3838], ["Si", 0.8333, 0.5, 0.3838], ["Si", 0.0, 0.8333, 0.3838], ["Si", 0.0, 0.3333, 0.3838], ["C", 1.0, 0.5, 0.3717], ["C", 0.1667, 0.8333, 0.3717], ["C", 0.0, 0.0, 0.3717], ["C", 0.1667, 0.3333, 0.3717], ["C", 0.3333, 0.6667, 0.3717], ["C", 0.3333, 0.1667, 0.3717], ["C", 0.5, 0.5, 0.3717], ["C", 0.6667, 0.8333, 0.3717], ["C", 0.5, 1.0, 0.3717], ["C", 0.6667, 0.3333, 0.3717], ["C", 0.8333, 0.6667, 0.3717], ["C", 0.8333, 0.1667, 0.3717], ["Si", 1.0, 0.5, 0.3351], ["Si", 0.1667, 0.8333, 0.3351], ["Si", 0.0, 0.0, 0.3351], ["Si", 0.1667, 0.3333, 0.3351], ["Si", 0.3333, 0.6667, 0.3351], ["Si", 0.3333, 0.1667, 0.3351], ["Si", 0.5, 0.5, 0.3351], ["Si", 0.6667, 0.8333, 0.3351], ["Si", 0.5, 1.0, 0.3351], ["Si", 0.6667, 0.3333, 0.3351], ["Si", 0.8333, 0.6667, 0.3351], ["Si", 0.8333, 0.1667, 0.3351], ["C", 0.1667, 0.6667, 0.3229], ["C", 0.3333, 0.0, 0.3229], ["C", 0.1667, 0.1667, 0.3229], ["C", 0.3333, 0.5, 0.3229], ["C", 0.5, 0.8333, 0.3229], ["C", 0.5, 0.3333, 0.3229], ["C", 0.6667, 0.6667, 0.3229], ["C", 0.8333, 0.0, 0.3229], ["C", 0.6667, 0.1667, 0.3229], ["C", 0.8333, 0.5, 0.3229], ["C", 0.0, 0.8333, 0.3229], ["C", 0.0, 0.3333, 0.3229], ["H", 0.1667, 0.6667, 0.3022], ["H", 0.3333, 0.0, 0.3022], ["H", 0.1667, 0.1667, 0.3022], ["H", 0.3333, 0.5, 0.3022], ["H", 0.5, 0.8333, 0.3022], ["H", 0.5, 0.3333, 0.3022], ["H", 0.6667, 0.6667, 0.3022], ["H", 0.8333, 0.0, 0.3022], ["H", 0.6667, 0.1667, 0.3022], ["H", 0.8333, 0.5, 0.3022], ["H", 0.0, 0.8333, 0.3022], ["H", 0.0, 0.3333, 0.3022], ["Si", 0.0005, 0.4991, 0.9971], ["Si", 0.171, 0.8385, 0.998], ["Si", 0.0009, 0.9997, 0.9988], ["Si", 0.1616, 0.3315, 0.0092], ["Si", 0.3302, 0.6683, 0.0089], ["Si", 0.338, 0.1697, 0.9988], ["Si", 0.4893, 0.4984, 0.9991], ["Si", 0.6652, 0.828, 0.9992], ["Si", 0.4999, 0.9987, 0.9983], ["Si", 0.6666, 0.3333, 0.9976], ["Si", 0.8337, 0.6673, 0.9978], ["Si", 0.8316, 0.1599, 0.9978], ["C", 0.1629, 0.6667, 0.0117], ["C", 0.3354, 0.0023, 0.0115], ["C", 0.1683, 0.1674, 0.0123], ["C", 0.329, 0.5, 0.0144], ["C", 0.5003, 0.8325, 0.0125], ["C", 0.5004, 0.3364, 0.0113], ["C", 0.6629, 0.6618, 0.0113], ["C", 0.8321, 0.9963, 0.0115], ["C", 0.6671, 0.1657, 0.0107], ["C", 0.8351, 0.5002, 0.0104], ["C", 0.0015, 0.8338, 0.0111], ["C", 0.9952, 0.3317, 0.0118], ["Si", 0.1646, 0.667, 0.0491], ["Si", 0.3343, 0.0013, 0.0479], ["Si", 0.1667, 0.1655, 0.0494], ["Si", 0.3339, 0.5001, 0.051], ["Si", 0.501, 0.8345, 0.0494], ["Si", 0.5016, 0.3342, 0.0478], ["Si", 0.667, 0.6652, 0.0479], ["Si", 0.8326, 0.9983, 0.0479], ["Si", 0.6663, 0.1664, 0.0475], ["Si", 0.8334, 0.5, 0.0473], ["Si", 0.9998, 0.8333, 0.0477], ["Si", 0.9971, 0.3326, 0.0491], ["C", 0.1667, 0.5, 0.0607], ["C", 0.3333, 0.8333, 0.0607], ["C", 0.1667, 1.0, 0.0607], ["C", 0.3333, 0.3333, 0.0607], ["C", 0.5, 0.6667, 0.0607], ["C", 0.5, 0.1667, 0.0607], ["C", 0.6667, 0.5, 0.0607], ["C", 0.8333, 0.8333, 0.0607], ["C", 0.6667, 1.0, 0.0607], ["C", 0.8333, 0.3333, 0.0607], ["C", 0.0, 0.6667, 0.0607], ["C", 0.0, 0.1667, 0.0607], ["Si", 0.1667, 0.5, 0.0974], ["Si", 0.3333, 0.8333, 0.0974], ["Si", 0.1667, 1.0, 0.0974], ["Si", 0.3333, 0.3333, 0.0974], ["Si", 0.5, 0.6667, 0.0974], ["Si", 0.5, 0.1667, 0.0974], ["Si", 0.6667, 0.5, 0.0974], ["Si", 0.8333, 0.8333, 0.0974], ["Si", 0.6667, 1.0, 0.0974], ["Si", 0.8333, 0.3333, 0.0974], ["Si", 0.0, 0.6667, 0.0974], ["Si", 0.0, 0.1667, 0.0974], ["C", 0.1667, 0.6667, 0.1095], ["C", 0.3333, 0.0, 0.1095], ["C", 0.1667, 0.1667, 0.1095], ["C", 0.3333, 0.5, 0.1095], ["C", 0.5, 0.8333, 0.1095], ["C", 0.5, 0.3333, 0.1095], ["C", 0.6667, 0.6667, 0.1095], ["C", 0.8333, 0.0, 0.1095], ["C", 0.6667, 0.1667, 0.1095], ["C", 0.8333, 0.5, 0.1095], ["C", 0.0, 0.8333, 0.1095], ["C", 0.0, 0.3333, 0.1095], ["Si", 0.1667, 0.6667, 0.146], ["Si", 0.3333, 0.0, 0.146], ["Si", 0.1667, 0.1667, 0.146], ["Si", 0.3333, 0.5, 0.146], ["Si", 0.5, 0.8333, 0.146], ["Si", 0.5, 0.3333, 0.146], ["Si", 0.6667, 0.6667, 0.146], ["Si", 0.8333, 0.0, 0.146], ["Si", 0.6667, 0.1667, 0.146], ["Si", 0.8333, 0.5, 0.146], ["Si", 0.0, 0.8333, 0.146], ["Si", 0.0, 0.3333, 0.146], ["C", 1.0, 0.5, 0.1581], ["C", 0.1667, 0.8333, 0.1581], ["C", 0.0, 0.0, 0.1581], ["C", 0.1667, 0.3333, 0.1581], ["C", 0.3333, 0.6667, 0.1581], ["C", 0.3333, 0.1667, 0.1581], ["C", 0.5, 0.5, 0.1581], ["C", 0.6667, 0.8333, 0.1581], ["C", 0.5, 1.0, 0.1581], ["C", 0.6667, 0.3333, 0.1581], ["C", 0.8333, 0.6667, 0.1581], ["C", 0.8333, 0.1667, 0.1581], ["Si", 1.0, 0.5, 0.1947], ["Si", 0.1667, 0.8333, 0.1947], ["Si", 0.0, 0.0, 0.1947], ["Si", 0.1667, 0.3333, 0.1947], ["Si", 0.3333, 0.6667, 0.1947], ["Si", 0.3333, 0.1667, 0.1947], ["Si", 0.5, 0.5, 0.1947], ["Si", 0.6667, 0.8333, 0.1947], ["Si", 0.5, 1.0, 0.1947], ["Si", 0.6667, 0.3333, 0.1947], ["Si", 0.8333, 0.6667, 0.1947], ["Si", 0.8333, 0.1667, 0.1947], ["C", 0.1667, 0.6667, 0.2069], ["C", 0.3333, 0.0, 0.2069], ["C", 0.1667, 0.1667, 0.2069], ["C", 0.3333, 0.5, 0.2069], ["C", 0.5, 0.8333, 0.2069], ["C", 0.5, 0.3333, 0.2069], ["C", 0.6667, 0.6667, 0.2069], ["C", 0.8333, 0.0, 0.2069], ["C", 0.6667, 0.1667, 0.2069], ["C", 0.8333, 0.5, 0.2069], ["C", 0.0, 0.8333, 0.2069], ["C", 0.0, 0.3333, 0.2069], ["H", 0.1667, 0.6667, 0.2276], ["H", 0.3333, 0.0, 0.2276], ["H", 0.1667, 0.1667, 0.2276], ["H", 0.3333, 0.5, 0.2276], ["H", 0.5, 0.8333, 0.2276], ["H", 0.5, 0.3333, 0.2276], ["H", 0.6667, 0.6667, 0.2276], ["H", 0.8333, 0.0, 0.2276], ["H", 0.6667, 0.1667, 0.2276], ["H", 0.8333, 0.5, 0.2276], ["H", 0.0, 0.8333, 0.2276], ["H", 0.0, 0.3333, 0.2276], ["Sr", 0.7755, 0.6987, 0.8838], ["Sr", 0.9154, 0.2006, 0.8578], ["Sr", 0.2489, 0.1848, 0.8318], ["O", 0.316, 0.0524, 0.621], ["Sr", 0.5462, 0.9027, 0.8881], ["O", 0.6014, 0.1217, 0.9083], ["Sr", 0.5807, 0.2737, 0.8772], ["Sr", 0.2009, 0.9617, 0.7469], ["O", 0.6551, 0.822, 0.5625], ["O", 0.9762, 0.9907, 0.5629], ["O", 0.7008, 0.9387, 0.8497], ["O", 0.5978, 0.0261, 0.617], ["In", 0.1601, 0.4046, 0.8104], ["O", 0.1871, 0.8346, 0.9673], ["Sr", 0.1837, 0.8692, 0.8731], ["O", 0.1761, 0.7926, 0.7779], ["O", 0.9449, 0.8231, 0.7361], ["Sr", 0.0198, 0.689, 0.9359], ["Sr", 0.8389, 0.1433, 0.774], ["O", 0.3387, 0.7115, 0.5612], ["O", 0.9748, 0.1769, 0.9105], ["O", 0.8767, 0.4078, 0.6717], ["Sr", 0.2625, 0.6298, 0.705], ["Sr", 0.6255, 0.5068, 0.9419], ["O", 0.4158, 0.2676, 0.6689], ["O", 0.7474, 0.3294, 0.7406], ["Sr", 0.4329, 0.0205, 0.5798], ["In", 0.5442, 0.1266, 0.7348], ["O", 0.8639, 0.6572, 0.5618], ["O", 0.0053, 0.4719, 0.8016], ["O", 0.0242, 0.7145, 0.8401], ["Sr", 0.385, 0.4819, 0.8821], ["Sr", 0.697, 0.6395, 0.5907], ["O", 0.3745, 0.9044, 0.7266], ["O", 0.3832, 0.0614, 0.8484], ["O", 0.7334, 0.606, 0.674], ["Sr", 0.8788, 0.8609, 0.654], ["Sr", 0.1649, 0.1359, 0.5902], ["O", 0.0103, 0.8807, 0.9078], ["O", 0.4143, 0.8007, 0.6697], ["O", 0.0125, 0.4986, 0.5614], ["In", 0.0951, 0.0938, 0.8947], ["O", 0.3037, 0.803, 0.9091], ["O", 0.4085, 0.2217, 0.7398], ["O", 0.5885, 0.5115, 0.8539], ["O", 0.3224, 0.6549, 0.8113], ["O", 0.6272, 0.4507, 0.6247], ["Sr", 0.5397, 0.313, 0.7786], ["In", 0.468, 0.8173, 0.6303], ["O", 0.206, 0.3781, 0.849], ["Sr", 0.807, 0.2896, 0.9343], ["O", 0.5591, 0.0823, 0.7756], ["O", 0.604, 0.1283, 0.6949], ["Sr", 0.6501, 0.3823, 0.6968], ["Sr", 0.793, 0.9934, 0.5922], ["Sr", 0.7675, 0.1561, 0.6515], ["O", 0.7801, 0.5074, 0.9075], ["Sr", 0.3465, 0.0061, 0.6732], ["Sr", 0.1032, 0.433, 0.6399], ["Sr", 0.3787, 0.0394, 0.9367], ["O", 0.1573, 0.3198, 0.563], ["Sr", 0.706, 0.7139, 0.7548], ["In", 0.9684, 0.993, 0.7132], ["O", 0.0472, 0.0254, 0.857], ["Sr", 0.0815, 0.6955, 0.5917], ["O", 0.5753, 0.7025, 0.9093], ["In", 0.8273, 0.5256, 0.6443], ["In", 0.1501, 0.6939, 0.8127], ["O", 0.0112, 0.1555, 0.7399], ["Sr", 0.5238, 0.6028, 0.8151], ["Sr", 0.9588, 0.5573, 0.7587], ["O", 0.6472, 0.8154, 0.9684], ["O", 0.9304, 0.7179, 0.6247], ["Sr", 0.4232, 0.7358, 0.9464], ["O", 0.686, 0.8699, 0.7859], ["O", 0.8139, 0.1639, 0.5616], ["O", 0.7062, 0.5581, 0.7898], ["O", 0.9967, 0.1741, 0.8101], ["O", 0.6635, 0.3342, 0.9664], ["O", 0.1858, 0.389, 0.6836], ["Sr", 0.5653, 0.0315, 0.824], ["O", 0.3459, 0.1683, 0.5618], ["O", 0.3335, 0.1792, 0.9679], ["Sr", 0.3269, 0.525, 0.5852], ["O", 0.2672, 0.6555, 0.6193], ["O", 0.4349, 0.4958, 0.9692], ["O", 0.0184, 0.4977, 0.966], ["O", 0.8333, 0.6733, 0.9665], ["O", 0.8807, 0.3838, 0.6181], ["O", 0.6367, 0.7677, 0.629], ["Sr", 0.5826, 0.888, 0.7031], ["Sr", 0.8661, 0.9184, 0.8214], ["O", 0.7313, 0.2576, 0.8433], ["O", 0.8518, 0.1605, 0.967], ["Sr", 0.8333, 0.9459, 0.9393], ["O", 0.8249, 0.015, 0.6899], ["O", 0.4969, 0.9746, 0.9677], ["O", 0.1906, 0.8698, 0.5611], ["O", 0.5034, 0.4998, 0.5625], ["O", 0.0226, 0.0221, 0.9681], ["O", 0.4716, 0.6614, 0.733], ["Sr", 0.1832, 0.2587, 0.9492], ["In", 0.4429, 0.2641, 0.6275], ["O", 0.9906, 0.1365, 0.6384], ["Sr", 0.9324, 0.2945, 0.709], ["Sr", 0.262, 0.3683, 0.7432], ["Sr", 0.5048, 0.5494, 0.6561], ["O", 0.3074, 0.2505, 0.9058], ["O", 0.6483, 0.3099, 0.5617], ["Sr", 0.4179, 0.7992, 0.7676], ["Sr", 0.8077, 0.4933, 0.8278], ["In", 0.184, 0.2151, 0.6628], ["O", 0.1057, 0.4846, 0.7375], ["In", 0.8303, 0.3459, 0.5801], ["O", 0.1199, 0.0192, 0.6846], ["O", 0.3309, 0.375, 0.7928], ["O", 0.2979, 0.3526, 0.6274]]}, "definitions": "The barrier for holes is the channel's valence edge less the insulator's, and that for electrons is the insulator's conduction edge less the channel's. By our own rule, the glass's valence edge passes over one filled level for every 20 anions, which in oxides usually puts it 0.2 to 0.7 eV under the highest, and with nitrogen can put it further. Its conduction edge passes over up to as many empty levels that are spread over fewer than ten atoms.", "run_times": ["r²SCAN and HSE06 on the channel's crystal (8 atoms): 8 s on 16 vCPUs (Intel Xeon).", "melt, quench and vibrations of the glass with PET-MAD, 6 runs (105 atoms): 1,343 to 1,668 s each on 4 vCPUs (AMD EPYC).", "r²SCAN relaxation of the glass in the DFT code, 6 runs (105 atoms): 202 to 889 s each on 16 vCPUs (AMD EPYC, Intel Xeon).", "levels of the glass in the DFT code, once with HSE06 and twice with dielectric-dependent PBE0, 6 runs (105 atoms): 339 to 580 s each on 16 vCPUs (AMD EPYC, Intel Xeon).", "melt and quench of the insulator on the channel with PET-MAD, 10 runs (285 atoms): 928 to 1,990 s each on 16 vCPUs (AMD EPYC).", "r²SCAN relaxation of the stack in the DFT code, 10 runs (381 atoms): 264 to 814 s each on 16 vCPUs (AMD EPYC, Intel Xeon)."]}